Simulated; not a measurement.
{"formula": "Nd3Ga3Ge2O10S3", "space_group": "P-62c", "property": "the f ion's valence, multiplet and levels, and the gap that they leave", "method": {"name": "the Hubbard-I limit, starting from the crystal as relaxed in r²SCAN", "program": "Elk 10.2.4; Quantum ESPRESSO 7.5 for the free ion's tabulated level and orbital", "run_in": "PBEsol", "as_run": ["Hubbard-I limit, from all-electron PBEsol without spin in Elk, with Nd's 4f electrons held in its core. The model omits their mixing with the bands, and their crystal field. The count is changed on every Nd at once, so a dilute one's levels may differ."], "by_quantity": ["effective moment of the f ion: the free ion's multiplets, at 300 K", "position of the lowest empty 4f level, valence of the f ion: Hubbard-I limit"], "in_general": "All-electron PBEsol holds the f electrons in the core. Half an electron more or fewer gives the energy to gain or lose one. The free ion's multiplets are added, scaled to the lanthanides' measured spectra and ionisation energies (NIST). Mixing, crystal field and relaxation are left out. The loss energy is within 0.4 eV of EuO's and Ce₂O₃'s measured gaps, the gain energy 1 eV under Eu₂O₃'s (arXiv:1203.6771, cond-mat/0503667). Elk gives the crystal's levels, Quantum ESPRESSO the free ion's level and orbital, and TRIQS its multiplets. Our own scripts integrate the orbital's repulsion, add these up and choose the valence.", "caveats": ["PBEsol puts the filled bands too high.", "The f level, and any gap that it sets, moves by about 0.3 eV with the size of the sphere in which the f electrons are held.", "The starting structure is from Yan et al., Dalton Transactions, 2025, doi:10.1039/d5dt01100k, with one misprinted coordinate corrected.", "Our PAW files hold the 4f electrons of Nd in the core, as those of a trivalent ion, so its 4f moments and levels are left out unless a method treats that shell by name."]}, "notes": ["Hubbard-I limit, from all-electron PBEsol without spin in Elk, with Nd's 4f electrons held in its core. The model omits their mixing with the bands, and their crystal field. The count is changed on every Nd at once, so a dilute one's levels may differ."], "structure": {"cell": {"a": 10.06, "c": 7.357}, "sites": [["Nd", "6h", 0.0305, 0.3857, 0.25], ["Ga", "6g", 0.8096, 0, 0], ["Ge", "4f", "1/3", "2/3", 0.0065], ["O", "2c", "1/3", "2/3", 0.25], ["O", "6g", 0.1778, 0, 0], ["O", "12i", 0.159, 0.5034, 0.5371], ["S", "6h", 0.0203, 0.6917, 0.25]], "relaxed_in": "r²SCAN", "starting_structure": "a measured one, from a paper's table"}, "values": {"f_ion's_valence_in_the_Hubbard-I_limit": 3, "energy_to_lift_an_f_electron_into_the_empty_bands_in_the_Hubbard-I_limit_in_eV": 7.0, "energy_to_bring_an_electron_from_the_filled_bands_into_the_f_shell_in_the_Hubbard-I_limit_in_eV": 5.1, "gap_in_the_Hubbard-I_limit_where_it_is_zero_or_a_4f_level_sets_it_in_eV": null, "PBEsol_gap_of_the_bands_other_than_f_at_the_valence_in_the_Hubbard-I_limit_in_eV": 3.1, "free_f_ion's_effective_moment_at_300_K_in_μB": 3.7}, "notes_on_the_results": {"notes": ["Nd is trivalent here, with three 4f electrons. For each Nd, it would cost 7.0 eV to lift one into the empty bands and 5.1 eV to bring one in from the filled bands.", "With trivalent Nd, the other bands have a gap of 3.1 eV, which PBEsol usually makes 1 to 2 eV too small. PBEsol puts the filled bands too high. With Eu³⁺ filling the cells of 15 hosts, the cost of gaining an electron came out 0.2 to 2 eV under the peak of its charge-transfer absorption in them (Dorenbos, J. Mater. Chem. C 11, 8129, 2023), and least so beside Ti, V or S. The 4f levels lie outside that gap, though they may lie just inside the true one.", "Before rounding, the two costs add up to 12.1 eV. Of that, 3.1 eV is the bands' gap, and +0.8 eV comes from Hund's rules and spin–orbit coupling. The other 8.2 eV is mostly the screened repulsion U between evenly spread 4f electrons, and partly the Fermi level's shift as the other bands fill or empty.", "The free ion's ground multiplet is ⁴I9/2, with g = 0.73 and a saturated moment of 3.3 μB, and the next lies 236 meV higher. Its effective moment at 300 K is 3.7 μB.", "Leaving the ion in an excited multiplet gives further strong peaks, which cost up to 1.9 eV more in inverse photoemission (for the strongest peak)."]}, "run_times": {"this_calculation": ["Elk, PBEsol all-electron ground state with f electrons in the core, 3 runs (42 atoms): 2.2 h each on 16 vCPUs (Intel Xeon), summing to 6.5 h."]}}